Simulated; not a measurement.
{"formula": "Y2FeZn", "space_group": "P4/mmm", "property": "electric field gradients and quadrupole couplings", "method": {"name": "r²SCAN", "program": "dft", "known_error": "In our tests on 74 crystals, none a known magnet or with a U, 83 quadrupole couplings lay typically 10% from the measured ones, but small ones can be far off, and in four salts with nearly degenerate d orbitals Fe's Mössbauer splittings were mostly 1.6 to 3 times too large."}, "notes": ["The gradients are for atoms at rest. Vzz is the tensor's principal value of largest size. A coupling is the size of eQVzz/h, for the isotope's tabulated quadrupole moment Q (Stone, IAEA, INDC(NDS)-0833, 2021).", "The gradients are those of the magnetic state, whose order, uneven filling of the orbitals or slight distortion can give a site a gradient or an asymmetry that the structure's symmetry forbids. Where it makes a site's atoms differ, the largest is given. An NQR line leaves out the hyperfine field of that order, which would split it.", "The remaining notes are on the crystal's structure and ground state.", "r²SCAN puts the magnetic metals Cr, Fe and Co too low in energy beside many of their compounds, so one that has been made can seem unstable, most of all where that element is among its competing phases.", "r²SCAN can give a metal moments that are too large, or that the real one lacks, and can choose the wrong order."], "caution": "Some of these results are doubtful; see the notes after them.", "values": {"sites": {"Y": {"Vzz_1e21_V_per_m2": -0.4, "asymmetry": 0.0}, "Fe": {"Vzz_1e21_V_per_m2": -8.14, "asymmetry": 0.0}, "Zn": {"Vzz_1e21_V_per_m2": -1.63, "asymmetry": 0.0, "Vzz_axis": "along c", "isotope": "67Zn", "quadrupole_coupling_size_MHz": 4.81, "highest_NQR_line_MHz": 1.44}}}, "structure": {"cell": {"a": 3.491, "c": 7.212}, "sites": [["Y", "2g", 0, 0, 0.2423], ["Fe", "1c", 0.5, 0.5, 0], ["Zn", "1d", 0.5, 0.5, 0.5]], "relaxed_in": "r²SCAN", "starting_structure": "a guess, made by putting other elements into a structure that a learned potential had relaxed, and scaling its cell"}, "ground_state": {"method": "r²SCAN", "program": "dft", "energy_above_hull_meV_per_atom": 139, "magnetic_order": "ferromagnetic", "kind_of_order_is_decided_in_this_method": false}, "notes_on_the_results": {"notes": ["At Y and Fe, a coarser mesh of k-points may change the gradient by up to a quarter, or by 0.04 × 10²¹ V/m² where it is small.", "The remaining notes are on the crystal's structure and ground state.", "The magnetic order is undecided, since the lowest states are too close to rank with confidence."]}, "run_times": {"this_property": ["r²SCAN single point with electric field gradients, 2 runs (4 atoms, spin-polarised): 2.5 min (4,536 k-points) and 5.7 min (11,264 k-points) on 16 vCPUs (AMD EPYC)."]}}